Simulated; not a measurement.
{"material": "amorphous SiO₂/largely crystalline HfO₂ with an oxide layer of 75% P and 25% Dy", "family": "dipole layers between amorphous silica and largely crystalline hafnia", "design": {"dopant": "Dy", "codopant": "P", "share": 75}, "added_cations_1e14_per_cm2": {"Dy": 1.81, "P": 5.44}, "method": "Learned potentials made this structure. NEP89 quenched the two films, and PET-MAD relaxed them, and then, with every mass set to 25 u, melted the middle of the stack at 5000 K, held it at 3200 K for 4.5 ps, cooled it to 1400 K in 9 ps and then to 100 K, and relaxed it. r²SCAN in our DFT code at 500 eV (PAW, Γ point, dipole correction) then relaxed it for up to 12 steps, towards 0.12 eV/Å. Atoms tagged 0 stayed where the potentials put them, and those tagged 2 moved as one body. The undoped stacks' and crystalline oxides' values were calculated beforehand in our DFT code, with the same PAW files. A threshold shift is the vacuum step of a blank, which is the same stack with a layer of HfO₂, less this stack's. The learned potential is poor for open 4f shells, so it melted Y in place of Dy, and only the DFT relaxation tells the two apart. There Dy is trivalent, with its 4f electrons held in the core, so their levels are left out of the gap. In trials with P alone, no chain of bonds joined the silica to the hafnia in 3 of 16 cells. The shift of such a cell is that of two separate faces with the oxide between them, and not of a bonded gate stack.", "check_against_measurements": "This method missed its check: for six elements, differences between mean shifts were 0.32 V off, where 0.25 was allowed and predicting no change gives 0.44. That supports a large change's direction, and not its size. The other quantities are unchecked. Measured with Dy alone, in other stacks: about −0.25 V from a 1 nm cap, of which an unknown share reached the interface (Van Elshocht et al., Journal of Vacuum Science and Technology B 27, 209, 2009). No measured shift was compared for P.", "limits": "There is no silicon channel, gate metal or fixed charge, and the layer was put at the interface by hand. The potentials have no explicit long-range electrostatics. PET-MAD's energies favour large dipoles more than r²SCAN's do, so it probably exaggerates differences between layers. The slab's free faces can set its gap. The melt's height is fixed by an assumed volume for each oxide, which the added thickness mostly repeats.", "note": "This is one small glass. Its step scatters from glass to glass by 0.6 to 1.2 V, depending on the layer, so only the mean of many is a prediction. A state's shares are as our DFT code divides it among the atoms, and another division would give other shares.", "caution": "Some of these results are doubtful; see the notes after them.", "zero_of_the_shifts": "The blank only adds HfO₂ to HfO₂, which should shift nothing, yet its vacuum step lies 0.26 ± 0.05 V from that of the stack with no layer, for an unknown cause. So the zero of these shifts is unsure by about that much, and those from the blank were mostly more negative than the measured ones.", "threshold_shift_of_all_cells_V": {"mean": -0.463, "standard_error": 0.103, "cells": 126, "mean_from_the_stack_with_no_layer": -0.189}, "r2SCAN": {"vacuum_step_hafnia_less_silica_eV": -1.218, "slab_gap_eV": 3.841, "highest_filled_state_shares": {"O": 0.95, "Si": 0.0, "Hf": 0.05, "Dy": 0.0, "P": 0.0}, "lowest_empty_state_shares": {"O": 0.44, "Si": 0.0, "Hf": 0.56, "Dy": 0.0, "P": 0.0}, "threshold_shift_V": -0.457, "largest_force_left_eV_per_angstrom": 0.063, "dopants": {"Dy": {"effective_coordination_number": 4.52, "oxygen_bond_angstrom": 2.203, "share_of_its_oxygens_on_Si": 0.2, "share_of_its_oxygens_on_Hf": 0.7}, "P": {"effective_coordination_number": 3.92, "oxygen_bond_angstrom": 1.536, "share_of_its_oxygens_on_Si": 0.09, "share_of_its_oxygens_on_Hf": 0.78}}, "Si_O_Si_bridges": 46, "oxygens_on_one_Si": 4, "O_O_bonds": 0}, "structure_from_the_learned_potentials": {"cell_angstrom": [10.5, 10.5, 30.0], "elements": "O O O Si O O O Si Si Si O O O O Si O O O O O O O O O O Si Si O O O Si Si O Si O O Si O O O Si Si Si O Si O O Si O O O O O O O O Si O Si O O Si Si O Si O Si Si O Si O O O Hf O O Hf O O Hf O O O Hf O O Hf Hf Hf O O Hf Hf O O O Hf Hf O O O O O O O Hf O Hf Hf Hf O O O O O O O Hf O O Hf O O Hf O Hf O O O Hf Hf O Hf O O O O O O O O Hf Hf O Dy O O O P O O Dy O O O O O O P P O O O O O O P P O P", "tags": "10011101101011011000001010011010111000100000101001110010001011000011011122122111111212222111221121222212211112121222111122112111111121211222212111111111111111111111111111", "positions_angstrom": [[8.689, 9.531, 12.732], [8.244, 7.063, 5.063], [1.873, 1.411, 6.882], [2.898, 3.837, 12.176], [2.063, 5.261, 12.214], [2.565, 6.244, 9.972], [1.326, 9.439, 7.151], [7.002, 6.553, 10.555], [9.738, 2.665, 9.454], [7.905, 9.722, 8.358], [6.979, 10.244, 9.618], [9.821, 8.393, 6.341], [6.591, 5.278, 11.506], [1.797, 2.669, 12.47], [4.308, 3.884, 6.272], [1.571, 0.184, 11.785], [5.921, 2.475, 9.837], [9.495, 9.501, 8.688], [7.973, 9.884, 5.148], [5.726, 4.216, 5.548], [7.394, 2.097, 5.415], [3.8, 10.243, 7.376], [9.845, 1.388, 12.581], [7.485, 3.846, 7.465], [7.394, 5.963, 9.132], [7.238, 3.66, 5.852], [0.405, 1.994, 6.632], [0.47, 2.278, 10.397], [7.164, 0.985, 11.858], [1.698, 5.361, 7.618], [5.015, 8.171, 11.734], [2.68, 9.256, 7.999], [3.702, 3.709, 10.681], [2.418, 9.48, 11.139], [8.442, 1.891, 9.928], [7.784, 0.582, 7.478], [1.443, 4.853, 6.088], [3.001, 4.612, 5.577], [3.818, 3.802, 13.464], [8.394, 4.509, 5.073], [8.338, 4.94, 8.323], [3.43, 1.327, 7.272], [1.965, 6.646, 8.557], [0.536, 7.417, 8.614], [7.855, 8.14, 12.74], [4.382, 4.26, 7.875], [9.362, 4.242, 9.367], [0.031, 8.687, 7.744], [7.431, 8.528, 7.32], [2.338, 9.646, 9.538], [4.03, 9.451, 11.507], [6.233, 8.494, 12.772], [0.649, 3.451, 5.995], [0.347, 5.81, 5.284], [8.175, 7.335, 11.362], [4.195, 2.248, 6.184], [9.213, 5.822, 5.6], [9.158, 5.789, 7.226], [6.998, 1.3, 10.254], [9.852, 1.128, 5.751], [5.565, 4.565, 18.85], [0.791, 1.609, 11.826], [8.248, 0.815, 5.924], [3.086, 7.684, 7.939], [8.273, 8.459, 5.905], [10.147, 2.132, 8.027], [2.574, 6.625, 11.544], [4.489, 3.21, 9.32], [3.798, 1.894, 8.744], [8.434, 0.621, 12.78], [1.781, 8.057, 11.659], [5.763, 7.582, 10.395], [9.241, 1.063, 22.661], [5.317, 9.899, 23.362], [3.061, 2.676, 20.531], [4.043, 2.757, 24.559], [5.516, 6.22, 23.049], [7.759, 5.936, 18.886], [9.555, 7.938, 22.259], [4.268, 4.247, 20.43], [9.747, 4.635, 16.338], [10.158, 1.816, 18.566], [7.959, 0.83, 14.388], [2.936, 7.782, 24.306], [9.659, 7.641, 19.358], [1.149, 4.433, 22.866], [5.41, 2.686, 23.019], [7.87, 1.02, 24.197], [0.479, 6.429, 22.849], [9.673, 1.956, 15.819], [7.447, 1.275, 16.738], [6.451, 0.813, 20.482], [2.696, 4.436, 24.169], [3.497, 9.737, 24.754], [9.081, 3.814, 22.177], [7.201, 7.079, 21.879], [0.078, 2.631, 23.126], [2.207, 1.002, 20.83], [6.116, 8.168, 23.851], [6.965, 6.007, 24.546], [3.903, 4.34, 22.524], [6.431, 4.405, 22.642], [0.233, 9.978, 20.604], [8.83, 9.541, 24.16], [1.242, 8.377, 23.396], [8.222, 5.503, 15.232], [5.598, 2.605, 20.919], [4.266, 8.125, 20.623], [9.426, 3.102, 20.16], [8.092, 7.641, 23.721], [8.814, 6.979, 16.501], [9.239, 2.69, 24.679], [0.76, 9.739, 18.017], [1.566, 2.766, 24.731], [1.667, 6.191, 24.61], [1.22, 0.774, 23.191], [7.925, 9.657, 20.428], [9.376, 10.463, 19.059], [5.679, 10.044, 16.546], [3.153, 7.993, 18.972], [10.328, 9.87, 22.598], [3.97, 7.81, 22.648], [7.59, 3.23, 15.191], [4.522, 8.219, 17.356], [6.254, 0.077, 24.937], [7.617, 7.77, 20.043], [2.607, 9.405, 20.954], [8.274, 1.477, 20.106], [1.266, 6.58, 17.96], [9.778, 6.098, 17.996], [0.37, 3.05, 17.162], [2.004, 4.351, 16.957], [8.003, 4.333, 24.044], [8.234, 7.415, 14.122], [6.534, 0.958, 22.632], [1.324, 6.79, 21.051], [5.763, 0.959, 18.571], [6.764, 2.772, 24.527], [9.395, 6.066, 24.057], [3.92, 0.96, 22.683], [4.122, 6.048, 24.568], [1.273, 8.231, 19.765], [2.796, 1.156, 24.33], [0.514, 2.214, 21.089], [5.223, 3.73, 14.94], [4.843, 6.192, 20.985], [2.943, 5.117, 19.122], [6.387, 3.265, 12.933], [6.955, 4.697, 18.289], [5.425, 9.674, 21.25], [4.045, 6.946, 12.183], [7.574, 8.756, 15.949], [3.02, 9.703, 16.876], [8.343, 9.494, 17.774], [3.568, 6.336, 16.954], [6.366, 5.438, 14.079], [2.591, 0.648, 18.896], [5.903, 7.545, 16.208], [5.876, 0.963, 17.06], [7.002, 4.624, 12.866], [10.396, 4.339, 18.862], [1.598, 1.338, 16.742], [5.774, 8.108, 19.069], [6.824, 4.944, 16.771], [8.495, 4.798, 13.184], [5.073, 2.019, 16.363], [2.0, 0.113, 17.569], [2.494, 5.582, 17.75], [7.84, 3.532, 18.668], [8.212, 1.913, 15.508]]}, "structure_after_r2SCAN": {"cell_angstrom": [10.5, 10.5, 30.0], "elements": "O O O Si O O O Si Si Si O O O O Si O O O O O O O O O O Si Si O O O Si Si O Si O O Si O O O Si Si Si O Si O O Si O O O O O O O O Si O Si O O Si Si O Si O Si Si O Si O O O Hf O O Hf O O Hf O O O Hf O O Hf Hf Hf O O Hf Hf O O O Hf Hf O O O O O O O Hf O Hf Hf Hf O O O O O O O Hf O O Hf O O Hf O Hf O O O Hf Hf O Hf O O O O O O O O Hf Hf O Dy O O O P O O Dy O O O O O O P P O O O O O O P P O P", "tags": "10011101101011011000001010011010111000100000101001110010001011000011011122122111111212222111221121222212211112121222111122112111111121211222212111111111111111111111111111", "positions_angstrom": [[8.719, 9.625, 12.614], [8.244, 7.063, 5.063], [1.873, 1.411, 6.882], [2.963, 3.854, 12.171], [2.097, 5.264, 12.22], [2.558, 6.243, 9.972], [1.326, 9.439, 7.151], [6.99, 6.627, 10.45], [9.759, 2.678, 9.455], [7.905, 9.722, 8.358], [6.991, 10.256, 9.623], [9.821, 8.393, 6.341], [6.633, 5.366, 11.426], [1.88, 2.666, 12.46], [4.308, 3.884, 6.272], [1.56, 0.198, 11.753], [5.95, 2.487, 9.789], [9.495, 9.501, 8.688], [7.973, 9.884, 5.148], [5.726, 4.216, 5.548], [7.394, 2.097, 5.415], [3.8, 10.243, 7.376], [9.881, 1.475, 12.53], [7.485, 3.846, 7.465], [7.364, 5.992, 9.047], [7.238, 3.66, 5.852], [0.405, 1.994, 6.632], [0.521, 2.341, 10.378], [7.16, 1.058, 11.854], [1.698, 5.361, 7.618], [5.024, 8.197, 11.683], [2.68, 9.256, 7.999], [3.743, 3.727, 10.668], [2.417, 9.485, 11.138], [8.485, 1.871, 9.934], [7.784, 0.582, 7.478], [1.443, 4.853, 6.088], [3.001, 4.612, 5.577], [3.895, 3.855, 13.447], [8.394, 4.509, 5.073], [8.338, 4.94, 8.323], [3.43, 1.327, 7.272], [1.965, 6.646, 8.557], [0.536, 7.417, 8.614], [7.908, 8.22, 12.581], [4.382, 4.26, 7.875], [9.345, 4.249, 9.38], [0.031, 8.687, 7.744], [7.431, 8.528, 7.32], [2.335, 9.639, 9.536], [4.026, 9.471, 11.503], [6.281, 8.523, 12.669], [0.649, 3.451, 5.995], [0.347, 5.81, 5.284], [8.186, 7.459, 11.17], [4.195, 2.248, 6.184], [9.213, 5.822, 5.6], [9.158, 5.789, 7.226], [7.017, 1.322, 10.239], [9.852, 1.128, 5.751], [5.89, 4.759, 18.67], [0.84, 1.651, 11.799], [8.248, 0.815, 5.924], [3.086, 7.684, 7.939], [8.273, 8.459, 5.905], [10.147, 2.132, 8.027], [2.596, 6.629, 11.542], [4.505, 3.214, 9.303], [3.798, 1.894, 8.744], [8.473, 0.71, 12.721], [1.799, 8.059, 11.667], [5.719, 7.618, 10.31], [9.589, 1.26, 22.467], [5.666, 10.097, 23.168], [3.4, 2.854, 20.375], [4.392, 2.954, 24.366], [5.865, 6.418, 22.856], [8.087, 6.126, 18.675], [9.9, 8.138, 22.066], [4.593, 4.431, 20.238], [10.025, 4.775, 16.116], [10.491, 2.002, 18.354], [8.091, 0.899, 14.353], [3.285, 7.98, 24.112], [10.001, 7.816, 19.146], [1.497, 4.63, 22.673], [5.759, 2.884, 22.825], [8.219, 1.218, 24.004], [0.828, 6.626, 22.655], [9.893, 2.069, 15.657], [7.696, 1.483, 16.689], [6.809, 1.009, 20.313], [3.045, 4.633, 23.975], [3.846, 9.935, 24.561], [9.431, 4.011, 21.967], [7.544, 7.281, 21.674], [0.427, 2.828, 22.932], [2.533, 1.185, 20.614], [6.464, 8.366, 23.657], [7.314, 6.205, 24.353], [4.251, 4.537, 22.33], [6.78, 4.603, 22.448], [0.569, 10.162, 20.405], [9.179, 9.738, 23.966], [1.591, 8.575, 23.203], [8.466, 5.637, 15.049], [5.948, 2.803, 20.727], [4.621, 8.311, 20.421], [9.778, 3.283, 19.954], [8.44, 7.839, 23.527], [9.129, 7.132, 16.266], [9.588, 2.887, 24.485], [1.092, 9.913, 17.808], [1.914, 2.963, 24.538], [2.016, 6.389, 24.416], [1.569, 0.971, 22.997], [8.275, 9.84, 20.207], [9.716, 10.637, 18.844], [6.004, 10.189, 16.391], [3.496, 8.146, 18.773], [10.676, 10.068, 22.404], [4.319, 8.007, 22.454], [7.8, 3.343, 15.035], [4.859, 8.373, 17.163], [6.603, 0.274, 24.743], [7.967, 7.955, 19.838], [2.957, 9.593, 20.728], [8.624, 1.658, 19.894], [1.596, 6.743, 17.729], [10.106, 6.283, 17.766], [0.666, 3.212, 16.926], [2.324, 4.506, 16.741], [8.351, 4.531, 23.851], [8.392, 7.485, 13.915], [6.882, 1.156, 22.439], [1.666, 6.98, 20.85], [5.993, 1.071, 18.448], [7.113, 2.97, 24.334], [9.744, 6.263, 23.863], [4.269, 1.158, 22.49], [4.47, 6.246, 24.374], [1.614, 8.41, 19.557], [3.144, 1.354, 24.136], [0.852, 2.402, 20.889], [5.373, 3.871, 14.868], [5.173, 6.376, 20.791], [3.264, 5.278, 18.91], [6.469, 3.369, 12.859], [7.278, 4.879, 18.111], [5.782, 9.861, 21.06], [4.077, 6.96, 12.151], [7.9, 8.919, 15.738], [3.35, 9.887, 16.68], [8.688, 9.662, 17.558], [3.896, 6.48, 16.734], [6.544, 5.54, 13.981], [2.883, 0.881, 18.664], [6.253, 7.688, 16.048], [6.137, 1.101, 16.944], [7.117, 4.711, 12.76], [10.712, 4.518, 18.628], [1.893, 1.495, 16.486], [6.112, 8.29, 18.876], [7.123, 5.107, 16.597], [8.622, 4.868, 12.982], [5.314, 2.137, 16.243], [2.318, 0.3, 17.348], [2.818, 5.739, 17.536], [8.158, 3.716, 18.492], [8.422, 2.044, 15.403]]}, "notes_on_the_results": {"known_limit": "Where our DFT code holds a lanthanide's 4f shell in the core, it uses pslibrary's PAW files with an added f projector. That projector was set by agreement with VASP, so a repeat in VASP isn't wholly independent. "}, "run_times": ["melt and quench of 2 cells with the learned potential PET-MAD, 64 runs (170 atoms): 3,767 to 6,128 s each on 4 vCPUs (AMD EPYC).", "r²SCAN relaxation in our DFT code, 128 runs (170 atoms): 126 to 942 s each on 16 vCPUs (AMD EPYC, Intel Xeon).", "HSE06 single point in our DFT code, 4 runs (170 atoms): 458 to 932 s each on 16 vCPUs (AMD EPYC, Intel Xeon)."]}